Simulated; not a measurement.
{"formula": "Pa3Rh3Sb4", "space_group": "I-43d", "property": "point defect", "of": {"defect": "As on Sb's site"}, "method": {"name": "HSE06 supercell at one k-point, with the atoms held where r²SCAN left them after a search in PBEsol, and corrected for its size", "program": "VASP 6.6.1, with our DFT code for the band gap and the permittivities, and pydefect 0.10.1 for the correction"}, "notes": ["An electron that might trap itself beside it wasn't sought. Only the nearest neighbours are listed, so longer bonds may be left out.", "The remaining notes are on the crystal's structure and ground state.", "Few compounds of Pa have been made, so a missing competing phase is likelier than usual."], "caution": "Some of these results are doubtful; see the notes after them.", "structure": {"cell": {"a": 9.608}, "sites": [["Pa", "12a", 0.375, 0, 0.25], ["Rh", "12b", 0.875, 0, 0.25], ["Sb", "16c", 0.0854, 0.0854, 0.0854]], "relaxed_in": "r²SCAN", "starting_structure": "a calculated one from the Alexandria database"}, "values": {"host_band_gap_eV": 0.91, "stable_charges": [0], "transition_levels": []}, "ground_state": {"method": "r²SCAN", "program": "our DFT code", "energy_above_hull_meV_per_atom": 0, "magnetic_order": "none"}, "notes_on_the_results": {"notes": ["Charges from +2 to −2 were calculated, in a supercell of 60 atoms whose images lie 9.6 Å apart. There, at one mean-value k-point, away from Γ, VASP relaxed 15 defect structures with PBEsol, and then, with r²SCAN, the best at each charge that the defect held. A relaxation stops, often at its first step in the second functional, once it is predicted to gain under 4 meV more in the first or 8 meV in the second, and that gain is counted. One that runs out of steps may have up to 50 meV left. The size correction (after Kumagai and Oba) uses a static permittivity of 54.", "VASP then ran HSE06 on one of the defect's structures and on the perfect cell, with the atoms held. Those are the states that were stable in r²SCAN or might become so, and the hybrid hasn't tested any other charge. The valence-band top is the perfect cell's highest level, moved by r²SCAN's step from its k-point to the true top, and the gap of 0.9 eV is HSE06's by our DFT code. These values leave out spin–orbit coupling, which narrows the ground state's gap by 0.08 eV.", "The defect is neutral at every Fermi level, with no level found in the gap. No positive state was found to be stable in the gap. No negative state was found to be stable in the gap.", "Counting from the valence-band top, the study from r²SCAN's energies, in the same gap, has no level in the gap.", "At a charge of 0, it has 3 Rh at 2.59 Å, where Sb had 3 Rh at 2.69 Å.", "Much of the conduction-band bottom lies on Pa, whose 5f levels r²SCAN misplaces, so the defect's levels are less sure than usual.", "The remaining notes are on the crystal's structure and ground state.", "The ground state's band edges weren't searched for again with spin–orbit coupling, so its gap with that may be too wide.", "In r²SCAN, a gap as narrow as this crystal's is often half the real one, or less."], "on_the_method": {"known_error": "This sort of defect wasn't checked systematically, but donors' levels deeper than 0.1 eV were 0.3 eV from measured ones on average, and anion vacancies' 0.5 eV."}}, "run_times": {"this_property": ["Our DFT code, r²SCAN single point (20 atoms, 3×3×3 k-mesh): 23 s on 4 vCPUs (Intel Xeon).", "Our DFT code, HSE06 single point with band energies (20 atoms, 32 k-points, bands at 3 k-points): 2.8 min on 16 vCPUs (AMD EPYC).", "Our DFT code, r²SCAN single point with band energies (20 atoms, 4×4×4 k-mesh, bands at 4 k-points): 54 s on 4 vCPUs (Intel Xeon).", "Our DFT code, r²SCAN DFPT Γ-point phonons, permittivity and Born charges with their ground state (20 atoms, 5×5×5 k-mesh, 8×8×8 k-mesh for the field's response in a reduced basis): 22 min on 32 vCPUs (Intel Xeon).", "pydefect, finite-size charge corrections, 12 runs: 2 to 3 s each on 4 vCPUs (AMD EPYC), summing to 27 s.", "Its runs, timed or not, include those on the perfect crystal, and the semilocal search for the defect's structures."]}}